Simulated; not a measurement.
{"formula": "ScAl", "space_group": "Pm-3m", "property": "relaxed structure and ground state", "method": {"name": "r²SCAN", "program": "ABINIT 10.8.3", "in_general": "The crystal is relaxed with density functional theory in ABINIT, a plane-wave PAW code, using r²SCAN, a meta-GGA functional, with spin. DFT starts from a learned potential's guess (PET-MAD or PET-OMat) where that lies near the starting structure, and from the starting structure too where the guess goes far. A few collinear magnetic orders are tried wherever a moment survives, and the relaxation keeps the starting symmetry unless such an order lowers it. All this is at 0 K, for perfectly ordered crystals, without zero-point energy, spin–orbit coupling, a Hubbard U or long-range dispersion forces. ABINIT's PAW files are the JTH set, which was made with PBE."}, "structure": {"cell": {"a": 3.372}, "sites": [["Sc", "1a", 0, 0, 0], ["Al", "1b", 0.5, 0.5, 0.5]], "relaxed_in": "r²SCAN", "starting_structure": "a calculated one from the Materials Project", "before_relaxation": {"space_group": "Pm-3m", "cell": {"a": 3.37}, "sites": [["Sc", "1a", 0, 0, 0], ["Al", "1b", 0.5, 0.5, 0.5]]}}, "values": {"volume_Å3_per_atom": 19.17, "density_g_per_cm3": 3.12, "formation_energy_eV_per_atom": -0.479, "band_gap_eV": 0.0, "magnetic_order": "none"}, "notes_on_the_results": {"notes": ["Relaxed ScAl: space group Pm-3m, 2 atoms in the primitive cell, 19.17 Å³ per atom, 3.12 g/cm³", "Neighbours: Sc has 8 Al at 2.92 Å and 6 Sc at 3.37 Å. Al has 8 Sc at 2.92 Å [cube]. The shortest Al–Al distance is 3.37 Å.", "Formation energy: −0.479 eV per atom, from hcp Sc (space group P6_3/mmc, ferromagnetic in r²SCAN, unlike the real metal; the moments lower it by about 40 meV per atom) and fcc Al (space group Fm-3m).", "Magnetism: no moments. No lower state came from starting with parallel spins.", "Band gap (r²SCAN): none, so it is a metal. The density of states at the Fermi level, averaged over about 0.1 eV, is 0.36 per eV per atom."]}, "run_times": {"this_calculation": ["ABINIT, r²SCAN single point, 3 runs (2 atoms, light settings): from 28 s (11×11×11 k-mesh) to 54 s (11×11×11 k-mesh, spin-polarised) on 16 vCPUs (Intel Xeon), summing to 2.0 min.", "The learned potential PET-OMat, finite-difference Hessian to precondition DFT's relaxation, 2 runs (2 atoms): 8 to 9 s each on 4 vCPUs.", "ABINIT, r²SCAN relaxation, 2 runs (2 atoms, 3 steps): 64 s (1,372 k-points) and 88 s (2,916 k-points) on 16 vCPUs (Intel Xeon).", "ABINIT, r²SCAN single point with band energies (2 atoms, 1,024 k-points, bands at 118 k-points): 38 s on 16 vCPUs (Intel Xeon).", "Together these used 84 vCPU-minutes."]}}